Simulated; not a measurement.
{"step": "CH2CHCH2O* → CH2CHCH2* + O*", "face": "Ru(0001)", "about": "Part of a network of reactions for the thermal atomic layer deposition of Ru on itself. The slab was cut from the crystal at rev-vdW-DF2's lattice (a = 2.711, c = 4.276 Å), and is 6.4 Å thick, with its lowest 50% of atoms held. In rev-vdW-DF2's tests of this slab with Cl, CO and an adatom, a finer k-mesh than the energies' moved an energy of adsorption by up to 0.01 eV (0.5%), a wider cell (where the site was the same) by 0.01 eV (0.6%), and more held layers by 0.07 eV (3.3%), where the percentages are of those energies' mean size.", "method": "Plane-wave PAW DFT in our DFT code. rev-vdW-DF2 made the structures and vibrations, from starts that learned potentials proposed, and r²SCAN+rVV10, optB88-vdW and RPBE are single points on those structures. optB88-vdW is close kin to rev-vdW-DF2, so their agreement shows little, and RPBE has no dispersion, so it binds large fragments too weakly. A star marks what is adsorbed. Each fragment is alone in its cell on a clean face, where a film that grows is crowded and rough. Energies are electronic, with no zero-point energy unless they say so. The slab is Ru64, with its lowest 32 atoms held, in a cell of 1.02 nm² by 22.5 Å, with a dipole correction. Its k-mesh is 2×2 shifted for structures and 3×3 shifted for energies, which are extrapolated from a Gaussian smearing of 0.2 eV. Each energy had a search for lower electronic states. rev-vdW-DF2's also tested for a magnet, and the other methods have spin only where it found one. Wavenumbers are with the slab held still, so by the reduced mass the stretch of a bond to one of its atoms is too low, by up to about half where that atom is much the lighter. Reactants and products are each at their lowest found, and apart, from runs that aren't among those timed here. Atoms count as bonded within 1.22 times the sum of their covalent radii plus 0.1 Å, and hollows of different stacking aren't told apart.", "search": "The learned potential PET-MAD began 18 scans and 40 guesses with the bonds half made, and refined the lowest, which it also tried at 24 other places. Another learned potential climbed from 32 copies of the lowest tops. DFT tried 3 of the lowest paths, and a lower one may exist. Moves between sites and conformers are taken to be faster than the step. One calculator jumped between all these structures, which is the likely cause of any warning on its trajectory's energy.", "known_errors": ["Against 15 barriers of small molecules on Ru, Rh, Ir and NiAl, derived from measurements (three are those of functionals that match molecular beams, one of them RPBE), the mean absolute error was 0.41 eV (46% of the mean size) in rev-vdW-DF2, 0.50 (55%) in r²SCAN+rVV10, 0.35 (39%) in optB88-vdW and 0.16 (18%) in RPBE. On average rev-vdW-DF2 put the 7 from the gas 0.56 eV (77%) too low, the 5 splittings on the surface 0.29 eV (31%) too low and the 3 recombinations 0.28 eV (22%) too high. In rev-vdW-DF2, 29 differences between them of over 0.2 eV (0.87 on average) were 58% off, and 86% had the right sign. So rev-vdW-DF2 missed our pass mark (0.2 eV and 25%, with differences under 50% off and 85% right in sign). RPBE met it. Trends between faces are barely tested. No measured case had a halogen, a precursor or a large ligand, or was on Mo or a silicide.", "A random 162 steps were searched again on PET-MAD alone, about three times as hard and from another seed. In rev-vdW-DF2 its top was over 0.1 eV lower (about 14% of a typical barrier) in 24, and that much higher in 11. Only 10 of the lower ones were converged saddles that lead to the products, and those were at most 0.5 eV lower.", "As a test of the program alone, VASP made r²SCAN+rVV10 single points on the same structures for 1099 steps of smaller fragments without spin. Its barriers differed from our DFT code's by a mean 0.004 eV (0.6% of their mean size), and by at most 0.03."], "outcome": "The top is a saddle that was converged on DFT's forces, with a negative curvature along its mode. DFT relaxations from its two sides gave the structures before and after it. Those could stop at 0.05 eV/Å, so either may be a shelf and no true minimum.", "top_above_the_reactants_eV": {"rev-vdW-DF2": 0.6, "r²SCAN+rVV10": 0.69, "optB88-vdW": 0.55, "RPBE": 0.61, "range": "0.14 eV, 23% of their mean size (0.14 eV without RPBE)"}, "reaction_energy_eV": {"rev-vdW-DF2": -0.97, "r²SCAN+rVV10": -1.09, "optB88-vdW": -0.9, "RPBE": -0.82, "range": "0.27 eV, 29% of their mean size (0.19 eV without RPBE)", "signs": "agree"}, "rates": {"about": "By transition-state theory, at kT/h over the highest in free energy of the top and the two sides, with no tunnelling, diffusion or count of equivalent paths. Where two fragments meet, a constant is per site, and is to be multiplied by both coverages. The adsorbate's atoms vibrate harmonically on a rigid slab, with imaginary modes and those under 50 cm⁻¹ raised to that, which understates the entropy of what is loosely bound.", "°C": [200, 300, 400], "forward": {"rev-vdW-DF2_zero_point_change_to_the_top_eV": -0.06, "rev-vdW-DF2_prefactor_over_the_top_at_300_°C_per_s": "1.4e+13", "log10_rate_constant_per_s": {"rev-vdW-DF2": [7.3, 8.4, 9.2], "r²SCAN+rVV10": [6.3, 7.6, 8.5], "optB88-vdW": [7.8, 8.8, 9.5], "RPBE": [7.3, 8.3, 9.1], "range": [1.5, 1.2, 1.0], "range_without_RPBE": [1.5, 1.2, 1.0]}}, "backward": {"rev-vdW-DF2_zero_point_change_to_the_top_eV": 0.04, "rev-vdW-DF2_prefactor_over_the_top_at_300_°C_per_s": "8.9e+12", "log10_rate_constant_per_s": {"rev-vdW-DF2": [-4.2, -1.2, 0.9], "r²SCAN+rVV10": [-6.5, -3.1, -0.7], "optB88-vdW": [-3.0, -0.2, 1.8], "RPBE": [-2.7, 0.1, 2.0], "range": [3.8, 3.2, 2.7], "range_without_RPBE": [3.5, 2.9, 2.5]}}}, "in_rev-vdW-DF2": {"apart": {"CH2CHCH2O*": "C to 3 Ru; C to 1 Ru; O to 2 Ru", "CH2CHCH2*": "C to 3 Ru (×2); C to 1 Ru", "O*": "O to 3 Ru"}, "along_the_path": {"before": {"eV_against_the_top_on_the_structures_mesh": -0.57, "parting_C6–O9_Å": 1.44, "bonded": "C to 3 Ru; C to 1 Ru; O to 2 Ru"}, "top": {"eV_against_the_top_on_the_structures_mesh": 0.0, "parting_C6–O9_Å": 1.92, "bonded": "C to 2 Ru; C to 1 Ru; O to 3 Ru"}, "after": {"eV_against_the_top_on_the_structures_mesh": -1.45, "parting_C6–O9_Å": 3.21, "bonded": "C to 2 Ru (×2); C to 1 Ru; O to 3 Ru"}}, "at_the_top": {"bonds_to_the_slab_Å": {"C1–Ru(s)": [2.22, 2.4], "C4–Ru(s)": [2.23], "O9–Ru(s)": [2.04, 2.05, 2.23]}, "own_bonds_Å": {"C1–H2": 1.11, "C1–H3": 1.13, "C1–C4": 1.48, "C4–H5": 1.09, "C4–C6": 1.43, "C6–H7": 1.09, "C6–H8": 1.09}, "bader_charge_e": -0.89, "bader_charges_e": {"C1": -0.27, "H2": 0.04, "H3": 0.01, "C4": -0.11, "H5": 0.05, "C6": 0.11, "H7": 0.06, "H8": 0.07, "O9": -0.85}, "work_function_eV": {"clean": 5.3, "with_it": 4.52}, "d_band_centre_of_the_bonded_atoms_when_clean_eV": -1.46, "largest_move_of_a_slab_atom_Å": 0.08, "wavenumbers_cm-1": "467i 115 130 192 261 330 346 418 435 471 659 743 841 909 978 1005 1055 1125 1180 1292 1346 1428 2611 2832 3030 3040 3126", "structure_Å": "C1 0.00 0.00 1.83; H2 -0.92 0.50 2.21; H3 0.89 0.66 2.07; C4 0.17 -1.39 2.29; H5 -0.73 -1.91 2.64; C6 1.41 -1.90 2.77; H7 2.24 -1.21 2.94; H8 1.38 -2.77 3.44; O9 2.40 -2.83 1.40; Ru(s) -0.12 -1.36 0.08; Ru(s) 1.23 0.99 0.03; Ru(s) 1.18 -3.75 0.03; Ru(s) 2.61 -1.36 0.00; Ru(s) 3.93 -3.73 0.05"}}, "run_times": ["a search for a fragment's poses with the learned potential PET-MAD (73 atoms): 379 s on 16 vCPUs (AMD EPYC).", "a search for a step's saddles with the learned potential PET-MAD (73 atoms): 1,430 s on 16 vCPUs (Intel Xeon).", "rev-vdW-DF2 search for a saddle and its ends in our DFT code, with the learned potential PET-MAD choosing the steps (73 atoms): 885 s on 16 vCPUs (Intel Xeon).", "rev-vdW-DF2 relaxation of a slab in our DFT code (64 atoms): 29 s on 16 vCPUs (AMD EPYC).", "rev-vdW-DF2 single point on a slab in our DFT code, with a search for lower electronic states, 3 runs (64 to 73 atoms): 16 to 780 s each on 16 vCPUs (AMD EPYC, Intel Xeon).", "r²SCAN+rVV10 single point on a slab in our DFT code, with a search for lower electronic states, 2 runs (64 to 73 atoms): 126 to 130 s each on 16 vCPUs (AMD EPYC).", "optB88-vdW single point on a slab in our DFT code, with a search for lower electronic states, 2 runs (64 to 73 atoms): 32 to 52 s each on 16 vCPUs (AMD EPYC).", "RPBE single point on a slab in our DFT code, with a search for lower electronic states, 2 runs (64 to 73 atoms): 24 to 36 s each on 16 vCPUs (AMD EPYC).", "searches for saddles and their ends with a learned potential, and not DFT (73 atoms): 13 s on one shared H100.", "rev-vdW-DF2 force constants of an adsorbate by finite differences in our DFT code, 2 runs (73 atoms): 651 to 968 s each on 16 vCPUs (AMD EPYC, Intel Xeon)."]}